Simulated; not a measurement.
{"formula": "C4H7N8NaO3", "space_group": "P-1", "property": "dielectric response", "method": {"name": "r²SCAN perturbation theory for the field, and r²SCAN+rVV10 finite displacements for the vibrations, at 0 K", "program": "dft"}, "notes": ["Harmonic stretches of bonds to H lie several per cent above the real ones.", "Any group that turns in the real crystal, and would add to the static permittivity, is held here in one orientation.", "The indices and the reflectance, at normal incidence, hold well below the gap and above the vibrations, and the polarisability is by Clausius and Mossotti's relation. A single permittivity is a mean over directions, and the single index and the reflectance follow from the mean electronic permittivity. The principal indices are listed lowest first, and the birefringence is their spread.", "Tensors have x along a and y in the plane of a and b, and a Born tensor is that of the atom at its site's listed position, with a row for each direction of the field. An element's sites are numbered in the structure's order.", "The listed frequencies are harmonic, at Γ and transverse, with each degenerate set given once. Stability away from Γ wasn't calculated.", "The remaining notes are on the crystal's structure and ground state.", "The gap in r²SCAN+rVV10 is typically 20 to 30% too narrow, by our tests."], "caution": "The crystal's structure or ground state is in some doubt; see the notes after the results.", "structure": {"cell": {"a": 6.288, "b": 7.208, "c": 10.419, "alpha": 109.17, "beta": 101.6, "gamma": 94.66}, "sites": [["Na", "2i", 0.0627, 0.1878, 0.438], ["C", "2i", 0.1807, 0.7347, 0.8356], ["C", "2i", 0.1904, 0.9535, 0.8798], ["C", "2i", 0.2152, 0.6046, 0.9089], ["C", "2i", 0.2837, 0.6306, 0.055], ["O", "2i", 0.1288, 0.0288, 0.7886], ["O", "2i", 0.2497, 0.9505, 0.5161], ["O", "2i", 0.3859, 0.2798, 0.3811], ["N", "2i", 0.1106, 0.4353, 0.681], ["N", "2i", 0.1176, 0.6225, 0.6969], ["N", "2i", 0.168, 0.4224, 0.8081], ["N", "2i", 0.2625, 0.0605, 0.0144], ["N", "2i", 0.2888, 0.4797, 0.1035], ["N", "2i", 0.3512, 0.805, 0.1599], ["N", "2i", 0.3607, 0.5642, 0.241], ["N", "2i", 0.398, 0.759, 0.2747], ["H", "2i", 0.1654, 0.2811, 0.8162], ["H", "2i", 0.2648, 0.2114, 0.0447], ["H", "2i", 0.3096, 0.892, 0.4347], ["H", "2i", 0.3091, -0.0032, 0.0881], ["H", "2i", 0.3938, 0.391, 0.3472], ["H", "2i", 0.3689, 0.0471, 0.5878], ["H", "2i", 0.5355, 0.2569, 0.4044]], "relaxed_in": "r²SCAN+rVV10", "starting_structure": "a measured one from the Crystallography Open Database"}, "values": {"static_permittivity": 4.41, "electronic_permittivity": 2.67, "ionic_permittivity": 1.74, "refractive_index": 1.63, "principal_refractive_indices": [1.43, 1.702, 1.754], "birefringence": 0.324, "reflectance_below_the_gap": 0.058, "electronic_polarisability_Å3_per_formula_unit": 18.4, "static_permittivity_tensor": [[3.07, -0.06, -0.08], [-0.06, 4.88, -0.09], [-0.08, -0.09, 5.28]], "electronic_permittivity_tensor": [[2.05, -0.07, 0.07], [-0.07, 3.02, -0.08], [0.07, -0.08, 2.94]], "born_charges_e": [{"site": "Na", "mean": 1.21, "tensor": [[1.08, 0, 0.06], [-0.02, 1.04, -0.09], [0.03, -0.02, 1.51]]}, {"site": "C1", "mean": -0.23, "tensor": [[0.02, 0.08, 0], [0.05, -0.64, -0.24], [-0.02, 0.16, -0.09]]}, {"site": "C2", "mean": 1.59, "tensor": [[0.48, -0.27, 0.21], [-0.31, 2.52, -0.1], [0.23, -0.35, 1.76]]}, {"site": "C3", "mean": 0.34, "tensor": [[0.23, -0.05, 0.01], [-0.03, 0.52, -0.02], [0.02, -0.24, 0.27]]}, {"site": "C4", "mean": 0.27, "tensor": [[0.21, 0, 0.03], [0, 0.35, -0.15], [-0.01, -0.15, 0.23]]}, {"site": "O1", "mean": -1.39, "tensor": [[-0.63, 0.23, -0.15], [0.21, -2.33, 0.48], [-0.18, 0.6, -1.21]]}, {"site": "O2", "mean": -1.22, "tensor": [[-0.87, 0.04, -0.05], [0.03, -1.02, -0.14], [0.03, -0.24, -1.77]]}, {"site": "O3", "mean": -1.03, "tensor": [[-0.7, 0.12, -0.02], [0.11, -1.19, 0.22], [0.01, 0.29, -1.19]]}, {"site": "N1", "mean": -0.36, "tensor": [[-0.22, -0.01, 0.02], [-0.01, -0.38, -0.39], [0.02, -0.46, -0.47]]}, {"site": "N2", "mean": -0.27, "tensor": [[-0.32, 0.02, -0.03], [0.03, -0.21, 0.46], [0.01, 0.34, -0.28]]}, {"site": "N3", "mean": -0.5, "tensor": [[-0.15, 0.09, 0.01], [0.08, -1.35, 0.09], [0, 0.13, 0.01]]}, {"site": "N4", "mean": -1.16, "tensor": [[-0.68, 0.02, -0.08], [0.09, -1.57, -0.19], [-0.08, -0.25, -1.25]]}, {"site": "N5", "mean": -0.53, "tensor": [[-0.26, 0.03, -0.02], [0.02, -0.78, -0.58], [0, -0.18, -0.55]]}, {"site": "N6", "mean": -0.39, "tensor": [[-0.23, 0.02, 0.01], [0.05, -0.82, 0.36], [-0.02, 0, -0.11]]}, {"site": "N7", "mean": -0.29, "tensor": [[-0.23, 0.04, -0.01], [0.08, -0.36, 0.7], [-0.02, 0.44, -0.27]]}, {"site": "N8", "mean": -0.45, "tensor": [[-0.37, -0.04, -0.01], [-0.09, -0.18, -0.36], [0.05, -0.13, -0.78]]}, {"site": "H1", "mean": 0.81, "tensor": [[0.4, -0.1, -0.01], [-0.04, 1.85, 0.01], [0, -0.01, 0.18]]}, {"site": "H2", "mean": 0.65, "tensor": [[0.37, -0.05, -0.06], [-0.08, 1.36, 0.41], [-0.05, 0.35, 0.22]]}, {"site": "H3", "mean": 0.67, "tensor": [[0.42, -0.07, -0.22], [-0.1, 0.37, 0.15], [-0.44, 0.21, 1.23]]}, {"site": "H4", "mean": 0.55, "tensor": [[0.39, -0.06, 0.04], [-0.08, 0.84, -0.42], [0.07, -0.33, 0.41]]}, {"site": "H5", "mean": 0.62, "tensor": [[0.3, -0.08, 0.04], [-0.07, 0.93, -0.35], [0.04, -0.45, 0.64]]}, {"site": "H6", "mean": 0.64, "tensor": [[0.43, 0.13, 0.22], [0.17, 0.54, 0.23], [0.34, 0.35, 0.95]]}, {"site": "H7", "mean": 0.45, "tensor": [[0.32, -0.09, 0.01], [-0.08, 0.49, -0.08], [-0.03, -0.08, 0.55]]}], "infrared_active_frequencies_cm-1": [70, 75, 89, 114, 116, 123, 132, 148, 154, 186, 193, 211, 221, 232, 238, 255, 280, 297, 356, 373, 404, 418, 465, 499, 620, 659, 667, 669, 706, 739, 745, 751, 756, 768, 781, 813, 888, 972, 1017, 1051, 1089, 1110, 1137, 1143, 1181, 1200, 1238, 1257, 1295, 1339, 1371, 1441, 1506, 1541, 1597, 1606, 1646, 1650, 1703, 2909, 3184, 3270, 3424, 3481, 3540, 3766], "permittivity_that_each_adds": [0.14, 0.13, 0.05, 0.05, 0.01, 0.02, 0.04, 0.0, 0.07, 0.04, 0.11, 0.05, 0.03, 0.1, 0.05, 0.01, 0.04, 0.06, 0.18, 0.01, 0.02, 0.0, 0.17, 0.0, 0.03, 0.03, 0.01, 0.04, 0.0, 0.0, 0.01, 0.03, 0.0, 0.0, 0.02, 0.01, 0.0, 0.01, 0.01, 0.0, 0.0, 0.0, 0.0, 0.0, 0.0, 0.0, 0.0, 0.0, 0.0, 0.0, 0.0, 0.01, 0.0, 0.01, 0.01, 0.01, 0.0, 0.0, 0.01, 0.03, 0.01, 0.02, 0.0, 0.01, 0.02, 0.0], "other_optical_frequencies_cm-1": [52, 65, 85, 92, 98, 106, 124, 126, 150, 155, 169, 178, 188, 196, 207, 214, 229, 252, 258, 292, 299, 354, 372, 392, 418, 498, 504, 565, 621, 658, 678, 706, 717, 740, 748, 764, 790, 794, 806, 870, 972, 1016, 1046, 1090, 1110, 1133, 1146, 1181, 1201, 1236, 1258, 1299, 1338, 1369, 1444, 1509, 1540, 1604, 1645, 1647, 1700, 1710, 2911, 3188, 3269, 3441, 3480, 3508, 3767], "highest_polar_longitudinal_frequency_cm-1": 3771}, "ground_state": {"method": "r²SCAN+rVV10", "program": "dft", "energy_above_hull_meV_per_atom": 183, "magnetic_order": "none"}, "notes_on_the_results": {"notes": ["Of the 1.74 that the ions add to the mean permittivity, 0.18 comes from the vibration at 356 cm⁻¹ (kinetic energy 86% H) and 0.17 from that at 465 cm⁻¹ (88% H). The lowest vibration that adds 0.1 or more is at 70 cm⁻¹ (63% O and 20% N), and adds 0.14. The polar vibrations' mean frequency, weighted by what each adds and taken over inverse squares, is 146 cm⁻¹.", "The lowest optical vibration's kinetic energy is 59% N, 23% C and 13% O, and the highest one's 94% H.", "The structure's symmetry forbids piezoelectricity.", "The remaining notes are on the crystal's structure and ground state.", "The crystal's relaxation moved far from the starting structure.", "Its volume ends 9% smaller and its cell's a ends 7% shorter than in the measured structure from which it began. The calculation leaves out thermal and zero-point expansion."], "on_the_method": {"known_error": "In our tests against measurements, in r²SCAN, electronic permittivities of main-group and closed-shell compounds were typically 4% too high (65 crystals), and static ones under 20 were 4% off (85, mostly measured at room temperature), but no tested crystal was molecular or hydrogen-bonded."}}, "run_times": {"this_property": ["r²SCAN+rVV10 finite-difference Γ-point phonons with their ground state (46 atoms, 24 k-points): 18 min on 16 vCPUs (Intel Xeon).", "r²SCAN DFPT permittivity and Born charges with their ground state (46 atoms, 24 k-points, further k-points of its own for the field's response): 32 s on 16 vCPUs (Intel Xeon).", "Together these used 5.0 vCPU-hours."]}}